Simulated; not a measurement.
{"step": "Zn(C2H5)(acac)* → Zn(acac)* + C2H5*", "abbreviations": {"acac": "acetylacetonate, C5H7O2"}, "face": "Ir(111)", "about": "Part of a network of reactions for the thermal atomic layer deposition of Ir on itself. The slab was cut from the crystal at rev-vdW-DF2's lattice (a = 3.859 Å), and is 11.1 Å thick, with its lowest 67% of atoms held. In rev-vdW-DF2's tests of this slab with Cl, CO and an adatom, a finer k-mesh than the energies' moved an energy of adsorption by up to 0.02 eV (1.0%), a wider cell (where the site was the same) by 0.05 eV (2.3%), and more held layers by 0.06 eV (2.9%), where the percentages are of those energies' mean size.", "method": "Plane-wave PAW DFT in our DFT code. rev-vdW-DF2 made the structures and vibrations, from starts that learned potentials proposed, and r²SCAN+rVV10, optB88-vdW and RPBE are single points on those structures. optB88-vdW is close kin to rev-vdW-DF2, so their agreement shows little, and RPBE has no dispersion, so it binds large fragments too weakly. A star marks what is adsorbed. Each fragment is alone in its cell on a clean face, where a film that grows is crowded and rough. Energies are electronic, with no zero-point energy unless they say so. The slab is Ir150, with its lowest 100 atoms held, in a cell of 1.61 nm² by 30 Å, with a dipole correction. Its k-mesh is 2×2 shifted for structures and 3×3 shifted for energies, which are extrapolated from a Gaussian smearing of 0.2 eV. Each energy had a search for lower electronic states. rev-vdW-DF2's also tested for a magnet, and the other methods have spin only where it found one. Wavenumbers are with the slab held still, so by the reduced mass the stretch of a bond to one of its atoms is too low, by up to about half where that atom is much the lighter. Reactants and products are each at their lowest found, and apart, from runs that aren't among those timed here. Free molecules and solids were relaxed in rev-vdW-DF2 too, in cells and meshes of their own, and each method has one cutoff for them and the slab. Atoms count as bonded within 1.22 times the sum of their covalent radii plus 0.1 Å, and hollows of different stacking aren't told apart.", "search": "The learned potential PET-MAD began 36 scans and 80 guesses with the bonds half made, and refined the lowest, which it also tried at 24 other places. Another learned potential climbed from 32 copies of the lowest tops. DFT tried 3 of the lowest paths, and a lower one may exist. Moves between sites and conformers are taken to be faster than the step. One calculator jumped between all these structures, which is the likely cause of any warning on its trajectory's energy.", "known_errors": ["Against 15 barriers of small molecules on Ru, Rh, Ir and NiAl, derived from measurements (three are those of functionals that match molecular beams, one of them RPBE), the mean absolute error was 0.41 eV (46% of the mean size) in rev-vdW-DF2, 0.50 (55%) in r²SCAN+rVV10, 0.35 (39%) in optB88-vdW and 0.16 (18%) in RPBE. On average rev-vdW-DF2 put the 7 from the gas 0.56 eV (77%) too low, the 5 splittings on the surface 0.29 eV (31%) too low and the 3 recombinations 0.28 eV (22%) too high. In rev-vdW-DF2, 29 differences between them of over 0.2 eV (0.87 on average) were 58% off, and 86% had the right sign. So rev-vdW-DF2 missed our pass mark (0.2 eV and 25%, with differences under 50% off and 85% right in sign). RPBE met it. Trends between faces are barely tested. No measured case had a halogen, a precursor or a large ligand, or was on Mo or a silicide.", "In all 26 whole reactions that were checked against tabulated enthalpies (of metal halides, carbonyls and RuO₄), all four methods put the way from the gaseous precursor to the film too far uphill, by a mean 1.6 to 1.9 eV a molecule (47% to 57% of the mean size). Their spread doesn't show this error, and how it's shared among the steps is unknown.", "A random 162 steps were searched again on PET-MAD alone, about three times as hard and from another seed. In rev-vdW-DF2 its top was over 0.1 eV lower (about 14% of a typical barrier) in 24, and that much higher in 11. Only 10 of the lower ones were converged saddles that lead to the products, and those were at most 0.5 eV lower.", "As a test of the program alone, VASP made r²SCAN+rVV10 single points on the same structures for 1099 steps of smaller fragments without spin. Its barriers differed from our DFT code's by a mean 0.004 eV (0.6% of their mean size), and by at most 0.03."], "outcome": "The top is a saddle that was converged on DFT's forces, with a negative curvature along its mode. DFT relaxations from its two sides gave the structures before and after it. Those could stop at 0.05 eV/Å, so either may be a shelf and no true minimum.", "top_above_the_reactants_eV": {"rev-vdW-DF2": 0.1, "r²SCAN+rVV10": 0.18, "optB88-vdW": 0.03, "RPBE": -0.14, "range": "0.32 eV, 284% of their mean size (0.15 eV without RPBE)"}, "top_above_the_free_molecule_eV": {"rev-vdW-DF2": -2.46, "r²SCAN+rVV10": -3.11, "optB88-vdW": -2.48, "RPBE": -0.19, "range": "2.92 eV, 142% of their mean size (0.65 eV without RPBE)", "signs": "agree"}, "reaction_energy_eV": {"rev-vdW-DF2": -0.28, "r²SCAN+rVV10": -0.18, "optB88-vdW": -0.29, "RPBE": -0.32, "range": "0.14 eV, 52% of their mean size (0.11 eV without RPBE)", "signs": "agree"}, "rates": {"about": "By transition-state theory, at kT/h over the highest in free energy of the top and the two sides, with no tunnelling, diffusion or count of equivalent paths. Where two fragments meet, a constant is per site, and is to be multiplied by both coverages. The adsorbate's atoms vibrate harmonically on a rigid slab, with imaginary modes and those under 50 cm⁻¹ raised to that, which understates the entropy of what is loosely bound.", "°C": [200, 300, 400], "forward": {"rev-vdW-DF2_zero_point_change_to_the_top_eV": -0.02, "rev-vdW-DF2_prefactor_over_the_top_at_300_°C_per_s": "3.0e+13", "log10_rate_constant_per_s": {"rev-vdW-DF2": [12.6, 12.8, 12.9], "r²SCAN+rVV10": [11.7, 12.1, 12.3], "optB88-vdW": [13.0, 13.1, 13.1], "RPBE": [13.0, 13.1, 13.1], "range": [1.3, 1.0, 0.8], "range_without_RPBE": [1.3, 1.0, 0.8]}}, "backward": {"rev-vdW-DF2_zero_point_change_to_the_top_eV": -0.03, "rev-vdW-DF2_prefactor_over_the_top_at_300_°C_per_s": "1.6e+13", "log10_rate_constant_per_s": {"rev-vdW-DF2": [9.4, 10.1, 10.6], "r²SCAN+rVV10": [9.6, 10.2, 10.7], "optB88-vdW": [9.7, 10.3, 10.7], "RPBE": [9.4, 10.1, 10.5], "range": [0.3, 0.2, 0.2], "range_without_RPBE": [0.3, 0.2, 0.1]}}, "from_the_gas": {"about": "Of an ideal gas that is trapped at every collision, and then either leaves or takes this step, on 15 sites a nm².", "collisions_per_site_and_s_at_10_Pa": [5800.0, 5300.0, 4900.0], "log10_chance_per_collision": {"rev-vdW-DF2": [0.0, 0.0, 0.0], "r²SCAN+rVV10": [0.0, 0.0, 0.0], "optB88-vdW": [0.0, 0.0, 0.0], "RPBE": [-7.4, -7.4, -7.3], "range": [7.4, 7.4, 7.3], "range_without_RPBE": [0.0, 0.0, 0.0]}}}, "in_rev-vdW-DF2": {"apart": {"Zn(C2H5)(acac)*": "Zn to 3 Ir; C to 1 Ir (×3); O to 1 Ir", "Zn(acac)*": "Zn to 3 Ir; C to 1 Ir (×2); O to 1 Ir", "C2H5*": "C to 1 Ir"}, "along_the_path": {"before": {"eV_against_the_top_on_the_structures_mesh": -0.08, "parting_Zn1–C2_Å": 2.43, "bonded": "Zn to 3 Ir; C to 1 Ir (×2)"}, "top": {"eV_against_the_top_on_the_structures_mesh": 0.0, "parting_Zn1–C2_Å": 2.9, "bonded": "Zn to 3 Ir; C to 1 Ir (×2)"}, "after": {"eV_against_the_top_on_the_structures_mesh": -0.01, "parting_Zn1–C2_Å": 3.05, "bonded": "Zn to 3 Ir; C to 2 Ir; H to 1 Ir; C to 1 Ir"}}, "at_the_top": {"bonds_to_the_slab_Å": {"Zn1–Ir(s)": [2.54, 2.62, 2.66], "C2–Ir(s)": [2.14], "C15–Ir(s)": [2.27]}, "own_bonds_Å": {"C2–H3": 1.15, "C2–C5": 1.52, "C9–C13": 1.5, "Zn1–O14": 2.04, "C13–O14": 1.26, "C13–C15": 1.48, "C15–C17": 1.48, "C17–C18": 1.5, "Zn1–O22": 2.04, "C17–O22": 1.26}, "bader_charge_e": 0.35, "bader_charges_e": {"Zn1": 0.88, "C2": -0.14, "C5": 0.03, "C9": -0.0, "C13": 0.84, "O14": -1.13, "C15": -0.14, "C17": 0.84, "C18": -0.0, "O22": -1.12}, "work_function_eV": {"clean": 5.75, "with_it": 4.65}, "d_band_centre_of_the_bonded_atoms_when_clean_eV": -2.13, "largest_move_of_a_slab_atom_Å": 0.28, "wavenumbers_cm-1": "34i 46 55 65 84 87 98 126 135 147 160 166 175 221 235 240 244 251 299 374 418 436 507 551 614 639 657 842 886 904 943 947 972 987 989 991 1001 1154 1166 1195 1201 1323 1336 1341 1345 1352 1392 1395 1409 1412 1418 1419 1490 1545 2332 2890 2913 2922 2926 2950 2977 2993 2995 3019 3048 3049", "structure_Å": "Zn1 0.00 0.00 2.08; C2 2.76 0.91 2.15; H3 3.90 0.89 1.98; H4 2.61 -0.06 2.67; C5 2.50 2.10 3.08; H6 3.06 1.98 4.02; H7 1.43 2.21 3.32; H8 2.82 3.05 2.61; C9 -1.49 -3.68 3.44; H10 -0.55 -4.24 3.37; H11 -2.28 -4.20 2.88; H12 -1.80 -3.64 4.51; C13 -1.30 -2.28 2.97; O14 -0.17 -1.74 3.13; C15 -2.48 -1.54 2.45; H16 -3.40 -2.12 2.60; C17 -2.62 -0.17 2.98; C18 -3.97 0.28 3.45; H19 -4.06 1.37 3.38; H20 -4.06 -0.01 4.51; H21 -4.78 -0.21 2.89; O22 -1.64 0.60 3.15; Ir(s) 0.35 -1.52 -0.02; Ir(s) -1.06 0.94 -0.03; Ir(s) 1.73 0.89 0.27; Ir(s) -2.41 -1.48 0.19"}}, "notes": ["Whatever has over nine atoms other than H is in a wider cell than the rest. Each energy is taken against its own cell's clean slab.", "No barrier was sought between the gas and its adsorbed state.", "In RPBE the top lies below the reactants or the products, so the barrier is only the rise to the higher of those."], "run_times": ["a search for a fragment's poses with the learned potential PET-MAD (172 atoms): 1,428 s on 16 vCPUs (AMD EPYC).", "a search for a step's saddles with the learned potential PET-MAD (172 atoms): 6,109 s on 16 vCPUs (Intel Xeon).", "rev-vdW-DF2 search for a saddle and its ends in our DFT code, with the learned potential PET-MAD choosing the steps, 2 runs (172 atoms): 1,508 to 4,239 s each on 16 vCPUs (Intel Xeon).", "rev-vdW-DF2 relaxation of a slab in our DFT code (150 atoms): 177 s on 16 vCPUs (AMD EPYC).", "a run of our DFT code that needed more memory, 2 runs (150 to 172 atoms): 260 to 357 s each on 16 vCPUs (AMD EPYC).", "rev-vdW-DF2 single point on a slab in our DFT code, with a search for lower electronic states, 2 runs (150 to 172 atoms): 962 to 1,538 s each on 32 vCPUs (AMD EPYC, Intel Xeon).", "r²SCAN+rVV10 single point on a slab in our DFT code, with a search for lower electronic states, 2 runs (150 to 172 atoms): 475 to 695 s each on 16 vCPUs (AMD EPYC).", "optB88-vdW single point on a slab in our DFT code, with a search for lower electronic states, 2 runs (150 to 172 atoms): 189 to 353 s each on 16 vCPUs (AMD EPYC, Intel Xeon).", "RPBE single point on a slab in our DFT code, with a search for lower electronic states, 2 runs (150 to 172 atoms): 123 to 296 s each on 16 vCPUs (AMD EPYC).", "rev-vdW-DF2 single point on a slab in our DFT code, with a search for lower electronic states (150 atoms): 111 s on 16 vCPUs (AMD EPYC).", "searches for saddles and their ends with a learned potential, and not DFT (172 atoms): 30 s on one shared H100.", "rev-vdW-DF2 force constants of an adsorbate by finite differences in our DFT code, 4 runs (172 atoms): 2,041 to 2,995 s each on 16 vCPUs (AMD EPYC, Intel Xeon)."]}